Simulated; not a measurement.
{"formula": "SrSn(AsO4)2", "space_group": "C2/m", "property": "electric field gradients and quadrupole couplings", "method": {"name": "r²SCAN", "program": "dft", "known_error": "In our tests on 74 crystals, 83 quadrupole couplings of various elements lay typically 10% from the measured ones, and within 25% four times in five, though small ones can be far off."}, "notes": ["The gradients are for atoms at rest. Vzz is the tensor's principal value of largest size. A coupling is the size of eQVzz/h, for the isotope's tabulated quadrupole moment Q (Stone, IAEA, INDC(NDS)-0833, 2021). A site's number counts its element's sites in the structure's order.", "Spin–orbit coupling is left out, which can move the gradients at and beside Sn. In our tests it moved some heavy elements' by next to nothing, and Bi's in Bi₂Se₃ by over half.", "The remaining notes are on the crystal's structure and ground state.", "The gap in r²SCAN is typically 20 to 30% too narrow, by our tests."], "values": {"sites": {"Sr": {"Vzz_1e21_V_per_m2": -8.9, "asymmetry": 0.43, "isotope": "87Sr", "quadrupole_coupling_size_MHz": 65.6, "highest_NQR_line_MHz": 10.8}, "Sn": {"Vzz_1e21_V_per_m2": -6.08, "asymmetry": 0.19}, "As": {"Vzz_1e21_V_per_m2": -7.98, "asymmetry": 0.12, "Vzz_axis": "towards a neighbouring O", "isotope": "75As", "quadrupole_coupling_size_MHz": 60.0, "highest_NQR_line_MHz": 30.1}, "O1": {"Vzz_1e21_V_per_m2": 14.3, "asymmetry": 0.6, "isotope": "17O", "quadrupole_coupling_size_MHz": 8.82, "highest_NQR_line_MHz": 2.5}, "O2": {"Vzz_1e21_V_per_m2": 13.8, "asymmetry": 0.12, "isotope": "17O", "quadrupole_coupling_size_MHz": 8.52, "highest_NQR_line_MHz": 2.55}, "O3": {"Vzz_1e21_V_per_m2": 12.7, "asymmetry": 0.47, "isotope": "17O", "quadrupole_coupling_size_MHz": 7.83, "highest_NQR_line_MHz": 2.26}}}, "structure": {"cell": {"a": 8.182, "b": 5.52, "c": 7.607, "beta": 93.35}, "sites": [["Sr", "2a", 0, 0, 0], ["Sn", "2c", 0, 0, 0.5], ["As", "4i", 0.3707, 0, 0.7181], ["O", "4i", 0.2455, 0, 0.5344], ["O", "4i", 0.2979, 0, 0.916], ["O", "8j", 0.0098, 0.2471, 0.296]], "relaxed_in": "r²SCAN", "starting_structure": "a calculated one, made by putting other elements into a structure from the Materials Project or the Crystallography Open Database and relaxing it with the learned potential PET-OMat"}, "ground_state": {"method": "r²SCAN", "program": "dft", "energy_above_hull_meV_per_atom": 15, "magnetic_order": "none"}, "notes_on_the_results": {"notes": ["By Löwdin's projections, As's p orbital along the axis of Vzz holds 0.65 electrons, and the two across it 0.66 each on average. These counts move charge from anions to cations, so they compare only between sites with like neighbours, and to about 0.03 electron. In our tests an imbalance of under 0.2 electron followed the gradient poorly."]}, "run_times": {"this_property": ["r²SCAN single point with electric field gradients (12 atoms, 240 k-points): 14 s on 4 vCPUs (AMD EPYC).", "r²SCAN single point (12 atoms, 240 k-points): 21 s on 4 vCPUs (AMD EPYC).", "Together these used 2.3 vCPU-minutes."]}}